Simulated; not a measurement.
{"formula": "BaCu4TiO(PO4)4", "space_group": "P4/nmm", "property": "magnetic ground state among collinear orders", "method": {"name": "r²SCAN", "program": "dft", "known_error": "On insulators without a U in our tests, it told rightly whether a magnet has a net moment or is an antiferromagnet in 124 of 135, missed measured ordered moments by 0.4 μB on average, and gave an order to 9 of 22 that really have none. Its competing phases and elements may have used any of our builds. Put on one zero, their energies agreed within 0.13 meV per atom in nine of ten, but about one magnetic run in fifty ended in another state."}, "notes": ["The moments are spins alone, and a site's is that within a sphere whose radius is about 0.4 of its atom's shortest bond.", "A label such as O4 counts that element's sites, in the structure's order."], "caution": "Some of these results are doubtful; see the notes after them.", "values": {"magnetic_order": "antiferromagnetic", "kind_of_order_is_decided_in_this_method": true, "net_moment_μB_per_formula_unit": 0.0, "site_moments_μB": {"Cu": [0.69, -0.69], "O4": [0.05, -0.05]}, "list_of_orders": [{"order": "spins opposed in all of the Cu–Cu pairs at 3.14 Å, none at 3.93 Å, all at 6.82 Å and all at 7.12 Å", "energy_meV_per_magnetic_atom": -7.5}, {"order": "the ground state's order (spins opposed in all of the Cu–Cu pairs at 3.14 Å, none at 3.93 Å, none at 6.82 Å and none at 7.12 Å)", "energy_meV_per_magnetic_atom": -7.4}, {"order": "spins opposed in all of the Cu–Cu pairs at 3.14 Å, half at 3.93 Å, half at 6.82 Å and all at 7.12 Å", "energy_meV_per_magnetic_atom": -6.6}, {"order": "spins opposed in all of the Cu–Cu pairs at 3.14 Å, half at 3.93 Å, half at 6.82 Å and none at 7.12 Å", "energy_meV_per_magnetic_atom": -6.6}, {"order": "parallel spins", "energy_meV_per_magnetic_atom": 0}]}, "structure": {"origin_choice": 2, "cell": {"a": 9.649, "c": 7.121}, "sites": [["Ba", "2a", 0.75, 0.25, 0], ["Cu", "8i", 0.25, 0.0187, 0.4041], ["Ti", "2c", 0.25, 0.25, 0.9824], ["P", "8j", 0.0436, 0.0436, 0.7397], ["O", "2c", 0.25, 0.25, 0.2208], ["O", "8j", 0.1068, 0.1068, 0.5552], ["O", "8j", 0.1113, 0.1113, 0.9104], ["O", "16k", 0.0777, 0.6117, 0.7417]], "relaxed_in": "r²SCAN", "starting_structure": "a calculated one from the Open Quantum Materials Database"}, "ground_state": {"method": "r²SCAN", "program": "dft", "energy_above_hull_meV_per_atom": 0}, "notes_on_the_results": {"notes": ["By their coarse meshes of k-points, the list's energies can be several meV off.", "Spins are opposed in all of the Cu–Cu pairs at 3.16 Å and in none at 3.91 Å.", "This is the lowest state found from 37 collinear starts. The list's distances and energies, per Cu, are from rougher runs with fewer k-points, on the structure relaxed from parallel spins. With the two compared states relaxed and with the full k-points, this state lies 7.8 meV per Cu below parallel spins. The list leaves out further states, from −5.7 up.", "Without a U, the gap in r²SCAN of a compound with moments on an open d shell can be several times too narrow."]}}